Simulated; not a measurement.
{"series": "Core levels of the products of the adsorption of the compounds MCl3 on bare Ru(0001)", "what_changes": "the central atom M", "about": "These values are gathered from the members' own records, and the series may have further members that aren't given here. A pair of members is compared in the methods that have both. The methods disagree on it if two put it in opposite orders, each by more than any stated margin, and it's otherwise too close to tell if one is within that margin. Signs are counted likewise. A percentage is null where the mean size is within the margin. Agreement between methods doesn't show that they're right.", "quantities": [{"quantity": "shift of the named atom's line from the free molecule's, in eV", "methods_and_checks": ["Plane-wave PAW DFT in VASP 6.6.1, as the difference of total energies with and without a core hole, corrected on a surface for the hole's periodic images. Each functional takes the same structure, which r²SCAN+rVV10 in our DFT code relaxed, mostly from a learned potential's proposal. Each element's binding energies are tied to one measured line, so the functionals' agreement on their size shows little, and it's their changes between members that test them. The runs have a frozen core, and on our test molecules r²SCAN's 2p shifts of Al, Si, P and S were on average 6 to 7% larger than all-electron PySCF's, by up to 0.6 eV, and some metals' were off by as large a share or more. A small shift whose initial- and final-state parts nearly cancel can be off by a larger one. A member with unlike atoms of an element gives the sort that its note names. Unless the quantity names an element, that atom can be of another element from one member to the next, as the one that binds comes first. Outside metals each face has its own zero, its vacuum level, so a change of binding energy between faces includes that of their potentials, and spectra wouldn't show it as it stands. Members can differ in their site and coverage, and their own records have the known errors."], "members": [{"member": "BCl3", "note": "1s of B in BCl2, bonded to 2 Cl, and to 3 Ru of the surface; counted from free BCl3's B bonded to 3 Cl; its sort is unchecked against measurements", "r²SCAN": -4.9, "RPBE": -4.75, "PBEsol": -4.45}, {"member": "AlCl3", "note": "2p3/2 of Al in AlCl2, bonded to 2 Cl, and to 3 Ru of the surface; counted from free AlCl3's Al bonded to 3 Cl; its sort is unchecked against measurements", "r²SCAN": -4.61, "RPBE": -4.53, "PBEsol": -4.27}, {"member": "PCl3", "note": "2p3/2 of P, bonded to 3 Ru of the surface; counted from free PCl3's P bonded to 3 Cl; its sort is unchecked against measurements", "r²SCAN": -6.64, "RPBE": -6.5, "PBEsol": -6.17}, {"member": "InCl3", "note": "3d5/2 of In in ClIn, bonded to Cl, and to 3 Ru of the surface; counted from free InCl3's In bonded to 3 Cl; its sort is unchecked against measurements", "r²SCAN": -4.33, "RPBE": -4.24, "PBEsol": -4.03}], "agreement": {"margin": 0.1, "all methods": {"on_each_member's_sign": {"agree": 4, "disagree": 0}, "on_each_pair's_order": {"agree": 6, "disagree": 0}}, "RPBE against r²SCAN": {"on_each_member's_sign": {"agree": 4, "disagree": 0}, "on_each_pair's_order": {"agree": 6, "disagree": 0}, "mean_difference": 0.115, "mean_absolute_difference_as_percent_of_the_mean_size": 2.2, "mean_absolute_difference_in_changes_between_members_as_percent_of_their_mean_size": 3.6}, "PBEsol against r²SCAN": {"on_each_member's_sign": {"agree": 4, "disagree": 0}, "on_each_pair's_order": {"agree": 6, "disagree": 0}, "mean_difference": 0.39, "mean_absolute_difference_as_percent_of_the_mean_size": 7.6, "mean_absolute_difference_in_changes_between_members_as_percent_of_their_mean_size": 8.6}}}, {"quantity": "Cl 2p3/2 binding energy from the Fermi level, in eV", "methods_and_checks": ["Plane-wave PAW DFT in VASP 6.6.1, as the difference of total energies with and without a core hole, corrected on a surface for the hole's periodic images. Each functional takes the same structure, which r²SCAN+rVV10 in our DFT code relaxed, mostly from a learned potential's proposal. Each element's binding energies are tied to one measured line, so the functionals' agreement on their size shows little, and it's their changes between members that test them. The runs have a frozen core, and on our test molecules r²SCAN's 2p shifts of Al, Si, P and S were on average 6 to 7% larger than all-electron PySCF's, by up to 0.6 eV, and some metals' were off by as large a share or more. A small shift whose initial- and final-state parts nearly cancel can be off by a larger one. A member with unlike atoms of an element gives the sort that its note names. Unless the quantity names an element, that atom can be of another element from one member to the next, as the one that binds comes first. Outside metals each face has its own zero, its vacuum level, so a change of binding energy between faces includes that of their potentials, and spectra wouldn't show it as it stands. Members can differ in their site and coverage, and their own records have the known errors."], "members": [{"member": "BCl3", "note": "2p3/2 of Cl, bonded to 3 Ru of the surface; its sort is unchecked against measurements", "r²SCAN": 198.8, "RPBE": 198.88, "PBEsol": 198.93}, {"member": "AlCl3", "note": "2p3/2 of Cl, bonded to 3 Ru of the surface; its sort is unchecked against measurements", "r²SCAN": 198.8, "RPBE": 198.88, "PBEsol": 198.93}, {"member": "PCl3", "note": "2p3/2 of Cl, bonded to 3 Ru of the surface; its sort is unchecked against measurements", "r²SCAN": 198.8, "RPBE": 198.87, "PBEsol": 198.92}, {"member": "GaCl3", "note": "2p3/2 of Cl, bonded to 3 Ru of the surface; its sort is unchecked against measurements", "r²SCAN": 198.82, "RPBE": 198.91, "PBEsol": 198.96}, {"member": "InCl3", "note": "2p3/2 of Cl, bonded to 3 Ru of the surface; its sort is unchecked against measurements", "r²SCAN": 198.84, "RPBE": 198.92, "PBEsol": 198.97}], "agreement": {"margin": 0.1, "all methods": {"on_each_member's_sign": {"agree": 5, "disagree": 0}, "on_each_pair's_order": {"agree": 0, "disagree": 0, "too_close_to_tell": 10}}, "RPBE against r²SCAN": {"on_each_member's_sign": {"agree": 5, "disagree": 0}, "on_each_pair's_order": {"agree": 0, "disagree": 0, "too_close_to_tell": 10}, "mean_difference": 0.08, "mean_absolute_difference_as_percent_of_the_mean_size": 0.0, "mean_absolute_difference_in_changes_between_members_as_percent_of_their_mean_size": null}, "PBEsol against r²SCAN": {"on_each_member's_sign": {"agree": 5, "disagree": 0}, "on_each_pair's_order": {"agree": 0, "disagree": 0, "too_close_to_tell": 10}, "mean_difference": 0.13, "mean_absolute_difference_as_percent_of_the_mean_size": 0.1, "mean_absolute_difference_in_changes_between_members_as_percent_of_their_mean_size": null}}}, {"quantity": "shift from the substrate's own line, of a surface atom that the species has changed, in eV", "methods_and_checks": ["Plane-wave PAW DFT in VASP 6.6.1, as the difference of total energies with and without a core hole, corrected on a surface for the hole's periodic images. Each functional takes the same structure, which r²SCAN+rVV10 in our DFT code relaxed, mostly from a learned potential's proposal. Each element's binding energies are tied to one measured line, so the functionals' agreement on their size shows little, and it's their changes between members that test them. The runs have a frozen core, and on our test molecules r²SCAN's 2p shifts of Al, Si, P and S were on average 6 to 7% larger than all-electron PySCF's, by up to 0.6 eV, and some metals' were off by as large a share or more. A small shift whose initial- and final-state parts nearly cancel can be off by a larger one. A member with unlike atoms of an element gives the sort that its note names. Unless the quantity names an element, that atom can be of another element from one member to the next, as the one that binds comes first. Outside metals each face has its own zero, its vacuum level, so a change of binding energy between faces includes that of their potentials, and spectra wouldn't show it as it stands. Members can differ in their site and coverage, and their own records have the known errors."], "members": [{"member": "BCl3", "note": "3d5/2 of surface Ru bonded to 9 Ru, and to B of the species; its sort is unchecked against measurements", "r²SCAN": -0.41, "RPBE": -0.39, "PBEsol": -0.4}, {"member": "AlCl3", "note": "3d5/2 of surface Ru bonded to 9 Ru, and to Cl of the species; its sort is unchecked against measurements", "r²SCAN": -0.26, "RPBE": -0.25, "PBEsol": -0.22}, {"member": "PCl3", "note": "3d5/2 of surface Ru bonded to 9 Ru, and to P of the species; its sort is unchecked against measurements", "r²SCAN": -0.28, "RPBE": -0.28, "PBEsol": -0.28}, {"member": "GaCl3", "note": "3d5/2 of surface Ru bonded to 9 Ru, and to Cl of the species; its sort is unchecked against measurements", "r²SCAN": -0.25, "RPBE": -0.24, "PBEsol": -0.22}, {"member": "InCl3", "note": "3d5/2 of surface Ru bonded to 9 Ru, and to Cl of the species; its sort is unchecked against measurements", "r²SCAN": -0.27, "RPBE": -0.25, "PBEsol": -0.23}], "agreement": {"margin": 0.1, "all methods": {"on_each_member's_sign": {"agree": 5, "disagree": 0}, "on_each_pair's_order": {"agree": 4, "disagree": 0, "too_close_to_tell": 6}}, "RPBE against r²SCAN": {"on_each_member's_sign": {"agree": 5, "disagree": 0}, "on_each_pair's_order": {"agree": 4, "disagree": 0, "too_close_to_tell": 6}, "mean_difference": 0.012, "mean_absolute_difference_as_percent_of_the_mean_size": 4.1, "mean_absolute_difference_in_changes_between_members_as_percent_of_their_mean_size": null}, "PBEsol against r²SCAN": {"on_each_member's_sign": {"agree": 5, "disagree": 0}, "on_each_pair's_order": {"agree": 4, "disagree": 0, "too_close_to_tell": 6}, "mean_difference": 0.024, "mean_absolute_difference_as_percent_of_the_mean_size": 8.2, "mean_absolute_difference_in_changes_between_members_as_percent_of_their_mean_size": null}}}]}